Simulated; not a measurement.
{"step": "SiBr3CH3* → SiBr3* + CH3*", "face": "C54-TiSi₂(131)", "about": "Part of a network of reactions for the thermal atomic layer deposition of TiSi2 on itself. The slab was cut from the crystal at rev-vdW-DF2's lattice (a = 4.805, b = 8.267, c = 8.541 Å), and is 7.5 Å thick, with its lowest 50% of atoms held and Si and Ti outermost. In rev-vdW-DF2 its surface energy is 10% above that of the lowest face that was tried, (111), at chemical potentials midway between those of the film's equilibria with its two neighbouring solids. In rev-vdW-DF2's tests of this slab with Cl, CO and an adatom, a finer k-mesh than the energies' moved an energy of adsorption by up to 0.01 eV (0.8%), a wider cell (where the site was the same) by 0.008 eV (0.5%), and more held layers by 0.01 eV (0.7%), where the percentages are of those energies' mean size. By rev-vdW-DF2's static energies this ending would take up more Si even at the film's Si-poor limit, so a lone fragment here binds to a face that would probably be partly covered. The film is taken to be this form of the crystal, though it may grow in another, or be amorphous.", "method": "Plane-wave PAW DFT in our DFT code. rev-vdW-DF2 made the structures and vibrations, from starts that learned potentials proposed, and r²SCAN+rVV10, optB88-vdW and RPBE are single points on those structures. optB88-vdW is close kin to rev-vdW-DF2, so their agreement shows little, and RPBE has no dispersion, so it binds large fragments too weakly. A star marks what is adsorbed. Each fragment is alone in its cell on a clean face, where a film that grows is crowded and rough. Energies are electronic, with no zero-point energy unless they say so. The slab is Ti24Si48, with its lowest 36 atoms held, in a cell of 1.11 nm² by 27.5 Å, with a dipole correction. Its k-mesh is 2×2 shifted for structures and 3×3 shifted for energies, which are extrapolated from a Gaussian smearing of 0.2 eV. Each energy had a search for lower electronic states. rev-vdW-DF2's also tested for a magnet, and the other methods have spin only where it found one. Wavenumbers are with the slab held still, so by the reduced mass the stretch of a bond to one of its atoms is too low, by up to about half where that atom is much the lighter. Reactants and products are each at their lowest found, and apart, from runs that aren't among those timed here. For a metal complex that any cycle doses, a whole silane, H2, O2, O3 and N2O, that is only among the forms in which it lands from the gas. Free molecules and solids were relaxed in rev-vdW-DF2 too, in cells and meshes of their own, and each method has one cutoff for them and the slab. Atoms count as bonded within 1.22 times the sum of their covalent radii plus 0.1 Å, and hollows of different stacking aren't told apart.", "search": "The learned potential PET-MAD began 36 scans and 80 guesses with the bonds half made, and refined the lowest. Another learned potential climbed from 32 copies of the lowest tops. DFT tried 3 of the lowest paths, and a lower one may exist. Moves between sites and conformers are taken to be faster than the step. One calculator jumped between all these structures, which is the likely cause of any warning on its trajectory's energy.", "known_errors": ["Against 15 barriers of small molecules on Ru, Rh, Ir and NiAl, derived from measurements (three are those of functionals that match molecular beams, one of them RPBE), the mean absolute error was 0.41 eV (46% of the mean size) in rev-vdW-DF2, 0.50 (55%) in r²SCAN+rVV10, 0.35 (39%) in optB88-vdW and 0.16 (18%) in RPBE. On average rev-vdW-DF2 put the 7 from the gas 0.56 eV (77%) too low, the 5 splittings on the surface 0.29 eV (31%) too low and the 3 recombinations 0.28 eV (22%) too high. In rev-vdW-DF2, 29 differences between them of over 0.2 eV (0.87 on average) were 58% off, and 86% had the right sign. So rev-vdW-DF2 missed our pass mark (0.2 eV and 25%, with differences under 50% off and 85% right in sign). RPBE met it. Trends between faces are barely tested. No measured case had a halogen, a precursor or a large ligand, or was on Mo or a silicide.", "A random 162 steps were searched again on PET-MAD alone, about three times as hard and from another seed. In rev-vdW-DF2 its top was over 0.1 eV lower (about 14% of a typical barrier) in 24, and that much higher in 11. Only 10 of the lower ones were converged saddles that lead to the products, and those were at most 0.5 eV lower.", "As a test of the program alone, VASP made r²SCAN+rVV10 single points on the same structures for 1099 steps of smaller fragments without spin. Its barriers differed from our DFT code's by a mean 0.004 eV (0.6% of their mean size), and by at most 0.03."], "outcome": "On the lowest proposed path DFT couldn't converge this step's saddle, so the barrier is only an estimate, which may be too high or too low. The top is no stationary point: DFT relaxed it with its reacting coordinates held where PET-MAD's path was highest, and with springs on any other bond within the adsorbate that was about to part. ", "reaction_energy_eV": {"rev-vdW-DF2": -1.19, "r²SCAN+rVV10": -1.11, "optB88-vdW": -1.12, "RPBE": -0.8, "range": "0.39 eV, 37% of their mean size (0.08 eV without RPBE)", "signs": "agree"}, "in_rev-vdW-DF2": {"apart": {"SiBr3CH3*": "Br to 1 Ti (×2)", "SiBr3*": "Br to 1 Ti (×2); Si to 1 Si and 2 Ti", "CH3*": "C to 1 Si"}, "at_the_top": {"bonds_to_the_slab_Å": {"C1–Ti(s)": [2.29], "H4–Ti(s)": [2.02], "Si5–Ti(s)": [2.53], "Si5–Si(s)": [2.71], "Br6–Ti(s)": [2.57], "Br7–Ti(s)": [2.53]}, "own_bonds_Å": {"C1–H2": 1.1, "C1–H3": 1.1, "C1–H4": 1.15, "Si5–Br6": 2.78, "Si5–Br7": 2.59, "Si5–Br8": 2.29}, "bader_charge_e": -1.24, "bader_charges_e": {"C1": -0.46, "H2": 0.04, "H3": 0.01, "H4": -0.05, "Si5": 0.88, "Br6": -0.54, "Br7": -0.54, "Br8": -0.58}, "work_function_eV": {"clean": 4.38, "with_it": 5.01}, "d_band_centre_of_the_bonded_atoms_when_clean_eV": 1.04, "largest_move_of_a_slab_atom_Å": 0.45, "wavenumbers_cm-1": "18i 16 45 51 71 98 113 124 141 156 166 204 217 322 381 388 606 706 1222 1287 1425 2507 2938 3025", "structure_Å": "C1 0.00 0.00 1.75; H2 0.50 0.61 2.52; H3 -0.79 -0.60 2.24; H4 0.82 -0.76 1.52; Si5 -2.01 1.87 2.08; Br6 0.31 3.40 2.27; Br7 -3.78 0.01 2.39; Br8 -1.91 1.96 4.36; Ti(s) 0.38 -0.52 -0.44; Si(s) -3.29 3.55 0.39; Ti(s) -0.41 2.17 0.13; Ti(s) -4.21 -0.79 0.02"}}, "notes": ["SiBr3CH3* is taken as it lands from the gas, with no full bond from its Si to the slab. A form with one may be much lower, and may be the one in which it lands on another face.", "Past the top further bonds part, to give CH3* + SiBr* + 2 Br*, so the path doesn't end at the equation's products, and any backward rate follows only from detailed balance."], "run_times": ["a search for a fragment's poses with the learned potential PET-MAD (80 atoms): 530 s on 16 vCPUs (AMD EPYC).", "a search for a step's saddles with the learned potential PET-MAD (80 atoms): 3,684 s on 16 vCPUs (AMD EPYC).", "rev-vdW-DF2 search for a saddle and its ends in our DFT code, with the learned potential PET-MAD choosing the steps (80 atoms): 7,426 s on 16 vCPUs (Intel Xeon).", "rev-vdW-DF2 relaxation of a slab in our DFT code (72 atoms): 31 s on 16 vCPUs (AMD EPYC).", "rev-vdW-DF2 single point on a slab in our DFT code, with a search for lower electronic states, 3 runs (72 to 80 atoms): 82 to 1,055 s each on 16 vCPUs (Intel Xeon).", "r²SCAN+rVV10 single point on a slab in our DFT code, with a search for lower electronic states, 2 runs (72 to 80 atoms): 122 to 293 s each on 16 vCPUs (AMD EPYC, Intel Xeon).", "optB88-vdW single point on a slab in our DFT code, with a search for lower electronic states, 2 runs (72 to 80 atoms): 39 to 54 s each on 16 vCPUs (AMD EPYC, Intel Xeon).", "RPBE single point on a slab in our DFT code, with a search for lower electronic states, 2 runs (72 to 80 atoms): 40 to 84 s each on 16 vCPUs (AMD EPYC, Intel Xeon).", "searches for saddles and their ends with a learned potential, and not DFT (80 atoms): 8 s on one shared H100.", "rev-vdW-DF2 force constants of an adsorbate by finite differences in our DFT code, 2 runs (80 atoms): 246 to 991 s each on 16 vCPUs (AMD EPYC, Intel Xeon)."]}